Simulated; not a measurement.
{"formula": "Rb(H2SeO3)(HSeO3)", "space_group": "P2_12_12_1", "property": "an insulator's quasiparticle gap, as photoemission measures it", "method": {"name": "G₀W₀, starting from the crystal as relaxed in r²SCAN", "program": "dft", "settings": {"start": "r²SCAN"}, "as_run": ["G₀W₀ from r²SCAN, by the DFT code, on the structure that r²SCAN relaxed in the DFT code, with the screening's full dependence on frequency and without spin–orbit coupling or phonons."], "by_quantity": ["band gap, least direct gap: G₀W₀ from r²SCAN"], "in_general": "One step of many-body perturbation theory corrects a starting functional's band edges for screened exchange and correlation. Excitons, phonons and spin–orbit coupling, which usually lower absorption edges, are left out. Started from r²SCAN it averaged 0.1 eV above 24 simple solids' measured gaps, and started from HSE06 0.3, scattering by 0.2. From r²SCAN, shallow filled d levels left gaps too narrow, by 1.4 eV in CuCl and 0.5 in ZnO, probably partly because our basis is incomplete. The DFT code calculates the quasiparticle levels. Our own scripts extrapolate them in plane waves and k-points, interpolate the corrections onto the crystal's denser bands, and for heavy atoms may estimate spin–orbit coupling from its effect in r²SCAN."}, "notes": ["G₀W₀ from r²SCAN, by the DFT code, on the structure that r²SCAN relaxed in the DFT code, with the screening's full dependence on frequency and without spin–orbit coupling or phonons."], "caution": "Some of these results are doubtful; see the notes after them.", "values": {"band_gap_by_G₀W₀_from_r²SCAN_in_eV": 7.12, "least_direct_gap_by_G₀W₀_from_r²SCAN_in_eV": 7.24, "excess_of_the_least_direct_gap_over_the_band_gap_by_G₀W₀_from_r²SCAN_in_eV": 0.12}, "structure": {"cell": {"a": 5.941, "b": 6.268, "c": 17.84}, "sites": [["Rb", "4a", 0.016, 0.0224, 0.3341], ["H", "4a", 0.0269, 0.2485, 0.7174], ["H", "4a", 0.1502, 0.0416, 0.1375], ["H", "4a", 0.2275, 0.7041, 0.5158], ["Se", "4a", 0.0215, 0.9171, 0.9945], ["Se", "4a", 0.0378, 0.4476, 0.8557], ["O", "4a", 0.0276, 0.4461, 0.4129], ["O", "4a", 0.055, 0.72, 0.8311], ["O", "4a", 0.1742, 0.3234, 0.7879], ["O", "4a", 0.2053, 0.5654, 0.5444], ["O", "4a", 0.2389, 0.9025, 0.6773], ["O", "4a", 0.2437, 0.0721, 0.9769]], "relaxed_in": "r²SCAN", "starting_structure": "a measured one from the Crystallography Open Database"}, "notes_on_the_results": {"notes": ["Band gap by G₀W₀: 7.12 eV, indirect, from the zone-boundary point k = (0, 0.5, 0) to Γ. The least direct gap is 7.24 eV, at the zone-boundary point k = (0, 0.5, 0). Here k is in the reciprocal axes of the conventional cell.", "In r²SCAN, G₀W₀'s two edge states lie 4.62 eV apart. With bare exact exchange in place of r²SCAN's exchange and correlation they would lie 13.1 eV apart, so screening takes back 6.0 eV. The quasiparticles' weights Z are 0.79 at the top and 0.83 at the bottom.", "Convergence: 9 k-points, with the screening and the empty bands cut off at 100 eV, give an unconverged 6.84 eV. Extrapolating the mesh, from 4 and 9 points, changes that by −0.04 eV. Extrapolating the basis, by runs with harder PAW files and cutoffs of up to 260 eV on a coarser mesh, and by a remainder that is fitted to higher cutoffs in small cells, changes it by +0.32 eV. An edge lies between the mesh's points, where the correction is interpolated. The numerical error is about ±0.08 eV, mostly from the basis.", "Spin–orbit coupling changes r²SCAN's gap by under 0.02 eV."], "on_the_method": {"caveats": ["An edge lies between the mesh's points, where the correction is interpolated. The numerical error is about ±0.08 eV, mostly from the basis."], "uncertainty_of_the_calculation": {"band gap": "0.08 eV"}}}, "run_times": {"this_calculation": ["G₀W₀@r²SCAN quasiparticle energies with their ground state, 3 runs (48 atoms): from 46 s (2 k-points, 1,783 bands, 105 eV screening cutoff) to 3.0 min (9 k-points, 1,669 bands, 100 eV screening cutoff) on 16 vCPUs, summing to 4.9 min.", "G₀W₀@r²SCAN quasiparticle energies with their ground state (48 atoms, 2 k-points, 1,669 bands, 100 eV screening cutoff): 40 s on 4 vCPUs (AMD EPYC).", "G₀W₀@r²SCAN quasiparticle energies with their ground state, 2 runs (48 atoms, 2 k-points): 59 s (3,357 bands, 165 eV screening cutoff) and 3.5 min (6,484 bands, 260 eV screening cutoff) on 60 vCPUs (AMD EPYC).", "r²SCAN single point with band energies, 2 runs (48 atoms, 18 k-points): 17 s (bands at 4 k-points) and 32 s (bands at 2 k-points) on 16 vCPUs (AMD EPYC).", "r²SCAN+SOC single point with band energies (48 atoms, 18 k-points, with a search for the band edges over many further k-points): 1.8 min on 16 vCPUs (AMD EPYC).", "Together these used 6.6 vCPU-hours."]}}